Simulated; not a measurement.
{"material": "amorphous Ge₈Se₆₁S₃₁", "nominal_atomic_percent": {"Ge": 8.0, "S": 31.0, "Se": 61.0}, "how_its_cells_were_made": "A learned potential (a NEP) cooled 6 melts of about 100 atoms (starting temperature 1200 K) at 0.7 K/ps, under 0.3 GPa, and another, PET-MAD, annealed them. VASP, in r²SCAN+rVV10 without spin, then relaxed each glass's atoms and volume at 0 K. The melts were cooled under a load, which was chosen to bring six trial glasses near their measured densities. So fast a quench leaves more disorder than a real glass has, and the composition may really crystallise or unmix.", "cell": "Number 1 of 6. One cell's values scatter about the glass's.", "atoms_in_the_cell": {"Ge": 8, "S": 31, "Se": 61}, "structure": {"method": "A learned potential's quench, last relaxed in r²SCAN+rVV10 by our DFT code.", "cubic_cell_side_angstrom": 14.24, "positions_angstrom": {"Ge": [[3.81, 6.03, 0.06], [1.67, 3.97, 12.58], [12.14, 12.42, 2.05], [8.34, 8.71, 5.86], [7.41, 13.38, 4.74], [9.23, 10.47, 3.02], [1.06, 9.33, 7.99], [1.35, 10.58, 4.72]], "S": [[4.48, 1.37, 7.32], [4.64, 6.64, 2.05], [1.71, 1.93, 11.62], [4.73, 2.97, 10.65], [8.1, 2.1, 2.8], [4.3, 10.91, 3.04], [9.26, 13.51, 6.03], [11.15, 4.36, 4.94], [11.97, 7.19, 1.86], [1.34, 5.71, 2.85], [3.25, 3.87, 14.2], [14.13, 4.31, 3.19], [4.48, 4.22, 4.66], [14.14, 13.03, 11.85], [0.86, 8.48, 0.58], [12.68, 1.05, 7.19], [9.18, 6.09, 0.18], [14.08, 11.98, 1.0], [5.43, 1.38, 11.57], [1.48, 1.9, 4.97], [8.57, 1.68, 13.68], [3.96, 9.91, 1.34], [13.39, 10.38, 4.37], [2.29, 8.56, 4.33], [0.1, 3.6, 5.07], [9.98, 10.04, 5.08], [10.94, 10.58, 1.59], [3.63, 0.35, 8.9], [0.44, 2.5, 10.08], [8.11, 10.19, 13.43], [8.64, 2.49, 7.43]], "Se": [[10.5, 2.23, 4.9], [12.11, 1.39, 3.32], [1.12, 0.71, 1.81], [5.62, 12.43, 6.03], [2.08, 12.78, 11.22], [7.57, 10.2, 7.56], [5.28, 13.81, 10.06], [2.48, 12.18, 3.36], [7.46, 9.13, 11.6], [12.62, 6.77, 10.26], [1.83, 5.54, 10.73], [6.64, 8.55, 4.19], [2.39, 10.48, 11.28], [2.54, 2.16, 3.14], [8.08, 8.5, 2.33], [13.54, 13.94, 8.79], [12.69, 11.92, 8.01], [6.57, 1.35, 4.19], [11.12, 14.1, 11.27], [6.24, 4.99, 5.95], [9.65, 5.82, 4.29], [13.01, 8.07, 0.07], [5.45, 5.53, 8.07], [13.24, 8.53, 7.01], [11.28, 2.06, 12.06], [6.46, 4.15, 9.68], [12.22, 3.0, 8.01], [10.51, 7.78, 10.13], [10.56, 11.45, 8.92], [5.41, 6.19, 12.54], [5.24, 8.49, 12.01], [4.34, 8.77, 6.63], [4.61, 11.36, 13.9], [7.96, 12.36, 13.17], [10.09, 2.94, 9.04], [2.16, 7.48, 13.32], [10.35, 12.72, 13.01], [7.88, 12.39, 2.65], [2.73, 7.6, 7.81], [11.08, 0.23, 1.5], [6.99, 1.44, 0.92], [2.49, 0.36, 14.23], [5.46, 4.68, 2.77], [13.72, 4.38, 13.49], [0.49, 9.54, 10.3], [13.55, 11.41, 13.15], [0.51, 7.22, 4.36], [10.83, 10.04, 10.78], [8.24, 0.33, 7.69], [9.11, 6.57, 6.55], [7.89, 3.43, 12.44], [12.85, 12.58, 4.33], [12.88, 2.24, 13.86], [4.48, 13.44, 0.63], [1.7, 3.91, 8.98], [5.74, 9.2, 8.58], [13.38, 6.43, 8.04], [4.09, 14.19, 5.66], [1.75, 11.34, 6.95], [10.95, 5.33, 1.34], [9.48, 5.14, 12.46]]}}, "density": {"method": "The volume that VASP's r²SCAN+rVV10 gave after the learned potential's quench.", "known_error": "It was about 4% under the measured density in 32 chalcogenide glasses and films.", "g_per_cm3": 3.68}, "thermal_conductivity": {"method": "Calculated by the harmonic theory of Allen and Feldman, in r²SCAN+rVV10 without spin, by our plane-wave PAW DFT code. That relaxed the cell's atoms again at its volume, to 0.003 eV/Å, and found its force constants by perturbation theory, at 300 eV and Γ. They were interpolated to 4×4×4 wavevectors, with the long-ranged forces of the Born charges. A mode's diffusivity sums its couplings to the others by the heat flux, and we gave that sum's delta function a Gaussian's standard deviation of 0.41 meV, which is four spacings of the lower half of the modes. The modes have Bose–Einstein statistics, and the structure is frozen at every temperature. Anharmonicity, the long free paths of sound waves, any electrons' heat and a film's interfaces are left out.", "known_error": "It usually reads low, and it failed its check on changes. For about 35 chalcogenide glasses and films at room temperature, it gave a median of about 0.75 of the measured value, and 0.6 to 1.15 for eight in ten. Most bulk selenides read about 0.7, as did Ge₂Sb₂Te₅, the best-measured film, while one laboratory's films and two Te-rich glasses mostly read high. It followed the changes among bulk Ge–Ga–Se glasses, but among like tellurides it did worse than assuming none. Other temperatures are unchecked, and many such glasses soften or crystallise below 600 K.", "cautions": ["Some of these results are doubtful; see the notes after them."], "at_300_k_w_per_m_k": 0.136, "along_x_y_and_z_at_300_k_w_per_m_k": [0.135, 0.145, 0.128], "by_temperature_w_per_m_k": {"100 K": 0.126, "150 K": 0.132, "200 K": 0.134, "250 K": 0.135, "300 K": 0.136, "400 K": 0.137, "500 K": 0.137, "600 K": 0.137}, "notes_on_the_results": {"cautions": ["In this cell, some interpolated modes away from Γ are imaginary, and are left out."]}}, "dielectric_response": {"method": "Perturbation theory in r²SCAN+rVV10 by our DFT code, on one shifted k-point, with the ions' part from the harmonic modes at Γ. One soft mode can dominate that part in a cell.", "known_error": "These weren't checked against measurements, and defect levels in a quenched cell's gap can inflate them. In 99 chalcogenide cells the electronic constant was a median 6% above that of a method in VASP, and the static one 9%.", "electronic_dielectric_constant": 6.66, "static_dielectric_constant": 7.93, "mean_born_charges_e": {"Ge": 2.55, "S": -0.41, "Se": -0.12}}, "run_times": ["r²SCAN+rVV10 relaxation, perturbation theory with a field and Allen–Feldman sums in our DFT code (100 atoms): 1,016 s on 16 vCPUs (AMD EPYC)."]}